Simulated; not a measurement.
{"formula": "Mg6GaSn5", "space_group": "P2/m", "property": "plasma frequency and Fermi velocity", "method": {"name": "r²SCAN", "program": "The DFT code and BoltzTraP2 26.3.1", "known_error": "In our tests on 28 metals, its plasma frequencies missed the measured ones by 13% in the median and were mostly too high, most of all in the magnets Fe and FeSn, at 1.7 and 2.6 times the measured."}, "notes": ["The sums over the Fermi surface are at 300 K, without spin–orbit coupling. The plasma frequency is Drude's, unscreened. All electrons are taken to have one mean free path λ, which isn't calculated. Correlations that make electrons heavier are left out.", "The remaining notes are on the crystal's structure and ground state.", "r²SCAN puts grey tin, the reference for Sn, about 0.1 eV per atom too far below white tin, the metal (against the real difference in Mehl et al., arXiv:2010.07168). So a metal's formation energy can be about 0.1 eV too high for each Sn atom, as our fit to measured intermetallics also finds, with a wide scatter. That changes its energy above the hull only where elemental Sn is a competing phase."], "caution": "Some of these results are doubtful; see the notes after them.", "values": {"plasma_frequency_eV": 8.46, "rms_fermi_velocity_1e5_m_per_s": 12.8, "resistivity_times_mean_free_path_1e-16_ohm_m2": 9.26, "lowest_plasma_frequency_eV": 7.45, "highest_plasma_frequency_eV": 9.48, "resistivity_times_mean_free_path_along_best_axis_1e-16_ohm_m2": 7.87, "resistivity_times_mean_free_path_along_worst_axis_1e-16_ohm_m2": 11.1}, "structure": {"cell": {"a": 5.354, "b": 6.566, "c": 7.774, "beta": 95.02}, "sites": [["Mg", "2i", 0, 0.2441, 0], ["Mg", "4o", 0.3346, 0.245, 0.6748], ["Ga", "1d", 0.5, 0, 0], ["Sn", "1e", 0.5, 0.5, 0], ["Sn", "2m", 0.1727, 0, 0.3295], ["Sn", "2n", 0.1679, 0.5, 0.3361]], "relaxed_in": "r²SCAN", "starting_structure": "a calculated one from the Alexandria database"}, "ground_state": {"method": "r²SCAN", "program": "dft", "energy_above_hull_meV_per_atom": 119, "magnetic_order": "none"}, "notes_on_the_results": {"notes": ["The plasma frequency is 9.48 eV at 2° from [10−1], 8.33 along b and 7.45 at 23° from [101], with a root mean square of 8.46. On their own k-mesh, these sums have 0.38 states per eV and atom at the Fermi level.", "The resistivity times λ is 7.87 × 10⁻¹⁶ Ω m² at 3° from [10−1], 9.38 along b and 11.1 at 24° from [101], with a harmonic mean of 9.26.", "These figures aren't quite converged: between the two densest k-meshes that were used, the lowest, the middle and the highest plasma frequency differ by 0.18, 0.40 and 0.27 eV, and their root mean square by 3%.", "A check of the slopes at some points suggests that the interpolation makes the plasma frequency about 5% too low."]}, "run_times": {"this_property": ["r²SCAN single point with band energies, 18 runs (12 atoms, 180 k-points): from 8 s (bands at 220 k-points) to 63 s (bands at 1,445 k-points) on 16 vCPUs (AMD EPYC), summing to 12 min.", "BoltzTraP2, band interpolation and Boltzmann transport, 4 runs (12 atoms, 8 bands): from 10 s (87 irreducible k-points) to 26 s (1,612 irreducible k-points) on 4 vCPUs (Intel Xeon), summing to 70 s.", "BoltzTraP2, band interpolation and Boltzmann transport, 2 runs (12 atoms, 8 bands): 54 s (4,336 irreducible k-points) and 7.8 min (12,164 irreducible k-points) on 32 vCPUs (Intel Xeon).", "Together these used 7.8 vCPU-hours."]}}